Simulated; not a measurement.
{"formula": "Y7Al", "space_group": "Fm-3m", "property": "optical response and colour of a metal", "method": {"name": "r²SCAN", "program": "dft", "known_error": "In our tests on 21 metals, its reflectance near 633 nm missed the measured one by 4 percentage points in the median, but by 19 to 28 in copper, TiN and AuAl₂, and in an earlier test by 38 in VN."}, "notes": ["The spectrum is that of independent particles, without local fields or spin–orbit coupling. The free electrons' damping isn't calculated, but taken as 0.1 eV. The transitions between bands are smeared by 0.1 eV, and their lifetimes, which would smooth peaks and dips, are left out.", "A reflectance is a flat surface's at normal incidence, and the colour is that of its mirror reflection in daylight. They and ε are means over polarisations. The film is free-standing and has that mean ε, and the sunlight is AM1.5G. The sphere is far smaller than the wavelength, and a value for a range is a mean over photon energy.", "The lowest plasmon is taken as the first energy at which ε₁ rises through zero with an ε₂ under 2, or under 5 if that zero is sharp. The strongest peak of energy loss can lie far higher. Over 8 eV ε₁ often grazes zero, so the plasmon can be many eV wide, and another zero could have counted. Its energy hasn't been tested against measurement."], "values": {"unscreened_plasma_energy_of_free_electrons_eV": 2.22, "lowest_plasmon_eV": 11.78, "interband_onset_eV": null, "reflectance_percent": {"450 nm": 47, "550 nm": 55, "633 nm": 64, "650 nm": 66}, "permittivity_at_633_nm": {"ε1": -8.7, "ε2": 12}, "interband_ε2": {"0.5 eV": 101, "0.75 eV": 57, "1 eV": 34, "1.25 eV": 34, "1.5 eV": 25, "2 eV": 12, "3 eV": 8.4, "5 eV": 5.0}, "plasmonic_quality_−ε1/ε2_at_633_nm": 0.7, "colour_CIELAB": {"L*": 80, "a*": 1, "b*": 8, "C*": 8}, "sunlight_absorbed_by_an_opaque_piece_percent": 38, "daylight_through_a_10_nm_film_percent": 35, "absorption_of_a_small_sphere_in_water_um2_per_um3": {"400 to 700 nm": 25, "700 to 1350 nm": 5.0}, "mean_interband_ε2_from_800_to_2500_nm": 46}, "structure": {"cell": {"a": 9.948}, "sites": [["Y", "4a", 0, 0, 0], ["Y", "24d", 0, 0.25, 0.25], ["Al", "4b", 0.5, 0.5, 0.5]], "relaxed_in": "r²SCAN", "starting_structure": "a calculated one from the Alexandria database"}, "ground_state": {"method": "r²SCAN", "program": "dft", "energy_above_hull_meV_per_atom": 140, "magnetic_order": "none"}, "notes_on_the_results": {"notes": ["The mean ε₁ first rises through zero at 0.18 eV, but with an ε₂ of 165 that is too damped to count as a plasmon. The lowest zero that is sharp, or has little loss, is the plasmon at 11.78 eV.", "The mean ε₂ of the transitions between bands is already over 1 at 0.3 eV, the lowest energy that is looked at, so no onset is given. A clear window, in which it stays under 1 just above the plasmon, is looked for only where the plasmon lies under 5 eV.", "The absorption of a small sphere of it in water has no strong, clear peak between 0.5 and 5 eV, but rises to 99 μm² per μm³ by 5 eV. The sphere's plasmon needs ε₁ near −3.5 and a small ε₂."]}, "run_times": {"this_property": ["r²SCAN single point with independent-particle optics (8 atoms, 6×6×6 k-mesh, 144 bands, k·p interpolation between the k-points): 56 s on 4 vCPUs (Intel Xeon)."]}}